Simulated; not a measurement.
{"formula": "Zn2PCl", "space_group": "I-42d", "property": "effective masses", "method": {"name": "r²SCAN without spin–orbit coupling or phonons, as the bare bands' conductivity masses, averaged over each edge's carriers at 300 K", "program": "The DFT code and BoltzTraP2 26.3.1", "known_error": "In our tests against HSE06 with spin–orbit coupling, r²SCAN's mean masses were 8% off for the electrons of 12 semiconductors and 13% off for the holes of nine, which were mostly too light."}, "notes": ["A carrier's mass is the harmonic mean over directions.", "The distance to the next band is the least at one k-point, among the states within 0.1 eV of the edge.", "Coordinates of k are in the reciprocal axes of the conventional cell.", "The remaining notes are on the crystal's structure and ground state.", "The gap in r²SCAN is typically 20 to 30% too narrow, by our tests."], "structure": {"cell": {"a": 5.531, "c": 11.446}, "sites": [["Zn", "8d", 0.1973, 0.25, 0.125], ["P", "4a", 0, 0, 0], ["Cl", "4b", 0, 0, 0.5]], "relaxed_in": "r²SCAN", "starting_structure": "a calculated one from the Alexandria database"}, "values": {"electron_mass_mₑ": 0.22, "electron_masses_by_direction_mₑ": {"in the ab plane": 0.22, "along c": 0.24}, "electron_density_of_states_mass_mₑ": 0.22, "effective_density_of_conduction_states_at_300_K_per_cm3": 2.6e+18, "conduction_bottom_at": "Γ", "distance_to_the_next_conduction_band_eV": 0.89, "hole_mass_mₑ": 1.0, "hole_masses_by_direction_mₑ": {"in the ab plane": 1.1, "along c": 1.0}, "hole_density_of_states_mass_mₑ": 3.2, "effective_density_of_valence_states_at_300_K_per_cm3": 1.4e+20, "valence_top_at": "near k = (0.32, 0.32, 0)", "distance_to_the_next_valence_band_eV": 0.0}, "ground_state": {"method": "r²SCAN", "program": "dft", "energy_above_hull_meV_per_atom": 19, "magnetic_order": "none"}, "run_times": {"this_property": ["r²SCAN single point with band energies, 3 runs (8 atoms, 75 k-points): from 6 s (bands at 1 k-point) to 19 s (bands at 103 k-points) on 4 vCPUs (Intel Xeon), summing to 36 s.", "r²SCAN single point with band energies, 4 runs (8 atoms, 75 k-points): from 14 s (bands at 196 k-points) to 18 s (bands at 320 k-points) on 16 vCPUs (Intel Xeon), summing to 64 s.", "BoltzTraP2, band interpolation and Boltzmann transport (8 atoms, 4 bands, 555 irreducible k-points): 17 s on 4 vCPUs (AMD EPYC).", "Together these used 21 vCPU-minutes."]}}